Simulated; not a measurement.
{"formula": "PtSeS", "space_group": "R-3m", "property": "electric field gradients and quadrupole couplings", "method": {"name": "r²SCAN+rVV10", "program": "dft", "known_error": "In our tests on 74 crystals, 83 quadrupole couplings of various elements lay typically 10% from the measured ones, and within 25% four times in five, though small ones can be far off."}, "notes": ["The gradients are for atoms at rest. Vzz is the tensor's principal value of largest size. A coupling is the size of eQVzz/h, for the isotope's tabulated quadrupole moment Q (Stone, IAEA, INDC(NDS)-0833, 2021).", "Spin–orbit coupling is left out, which can move the gradients at and beside Pt. In our tests it moved some heavy elements' by next to nothing, and Bi's in Bi₂Se₃ by over half."], "caution": "The crystal's structure or ground state is in some doubt; see the notes after the results.", "values": {"sites": {"Pt": {"Vzz_1e21_V_per_m2": null}, "Se": {"Vzz_1e21_V_per_m2": -8.54, "asymmetry": 0.0}, "S": {"Vzz_1e21_V_per_m2": -6.08, "asymmetry": 0.0, "Vzz_axis": "along c", "isotope": "33S", "quadrupole_coupling_size_MHz": 10.2, "highest_NQR_line_MHz": 5.1}}}, "structure": {"cell": {"a": 3.619, "c": 33.196}, "sites": [["Pt", "6c", 0, 0, 0.0851], ["Se", "6c", 0, 0, 0.3782], ["S", "6c", 0, 0, 0.2115]], "relaxed_in": "r²SCAN+rVV10", "starting_structure": "a calculated one from the Open Quantum Materials Database"}, "ground_state": {"method": "r²SCAN+rVV10", "program": "dft", "energy_above_hull_meV_per_atom": 26, "magnetic_order": "none"}, "notes_on_the_results": {"notes": ["In 10²¹ V/m², Vzz comes out as +8.69 (asymmetry 0.00) at Pt. That isn't given as a value, since it's what is left of large parts that cancel, on which our codes have disagreed.", "By Löwdin's projections, S's p orbital along the axis of Vzz holds 1.57 electrons, and the two across it 1.42 each on average. These counts move charge from anions to cations, so they compare only between sites with like neighbours, and to about 0.03 electron. In our tests an imbalance of under 0.2 electron followed the gradient poorly.", "The remaining notes are on the crystal's structure and ground state.", "Another structure of this formula, one from the Materials Project in space group P3m1, lies 15 meV per atom below the crystal.", "At its size, the gap in r²SCAN+rVV10 is typically 20 to 40% too narrow, by our tests, and can be under half the real one."]}, "run_times": {"this_property": ["r²SCAN+rVV10 single point with electric field gradients (6 atoms, 432 k-points): 13 s on 4 vCPUs (AMD EPYC).", "r²SCAN+rVV10 single point (6 atoms, 432 k-points): 14 s on 4 vCPUs (AMD EPYC).", "Together these used 1.8 vCPU-minutes."]}}